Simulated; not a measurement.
{"material": "amorphous Si₆₁H₃₄C₅ at 2.059 g/cm³", "family": "covalent amorphous films", "design": {"base": "Si", "second": "H", "second_percent": 34, "third": "C", "third_percent": 5, "fourth": null, "fourth_percent": 0, "packing": 95}, "nominal_atomic_percent": {"C": 5.0, "H": 34.0, "Si": 61.0}, "method": "One cell of this glass, which learned potentials quenched from the melt and DFT then relaxed. One cell's values scatter about the glass's. Springs hindered gas molecules from forming while it was hot, and where there is Si they also hinder any O from bonding to C or H. The density is an input. So fast a quench leaves far more dangling bonds than a real film has, and the composition may really crystallise or unmix. VASP then calculated the cells in r²SCAN+rVV10 at one k-point, without spin. A cell counts as relaxed if no force is over 0.15 eV/Å. A learned potential proposes how the ions follow a strain or a field, and directions in which it slides are pinned. That can leave one cell's modulus a fifth too high. The moduli are Voigt's averages, an upper bound. Neighbours are counted within 0.4 Å of the sum of their covalent radii but not across four-membered rings, and their means are over the atoms other than hydrogen. The mean bond length averages each kind of bond's median, and leaves out bonds to hydrogen. The formation energy is from the elements' crystals and molecules, whose runs had their own cutoff and k-meshes, with no correction. The electrons' responses are plain r²SCAN's. The spectrum is of independent electrons on a finer mesh, with the empty bands raised by HSE06's shift. The index is at 633 nm, from ε∞ in a finite field, with that spectrum's dispersion. A defect's absorption can pull a cell's index below √ε∞.", "check_against_measurements": {"summary": "Against measurements on deposited films, at their measured densities, this method's mean error, and its root-mean-square error in a change, were: Young's modulus 15% high and 31% (9 cases, and 4 with no value); index 31% high and 76% (10 cases, and 7 with no value); dielectric constant κ 4% low and 23% (13 cases, and 1 with no value). Over amorphous materials of all sorts, they were 1% high and 2% for 50 bond lengths, and 1% high and 13% for 53 coordination numbers. The index did no better than predicting no change. No formation energy or thermal conductivity was compared.", "properties": {"Young's modulus": {"bar": "missed, with an error in a change of 31%, against a bar of 22% and 143% for predicting no change", "least_change_taken_as_resolved": "37%"}, "dielectric constant κ": {"bar": "missed, with an error in a change of 23%, against a bar of 15% and 40% for predicting no change", "least_change_taken_as_resolved": "27%"}, "mean bond length": {"bar": "missed, with an error in a change of 2.7% among films, against a bar of 2% and 22% for predicting no change", "least_change_taken_as_resolved": "4%"}, "mean coordination number": {"bar": "missed, with an error in a change of 13% (15% among films), against a bar of 10% and 69% for predicting no change", "least_change_taken_as_resolved": "17%"}}, "failed": {"refractive index": "an error in a change of 76%, against a bar of 3.5% and 18% for predicting no change"}}, "caution": "Some of these results are doubtful; see the notes after them.", "atoms_in_the_cell": {"C": 7, "H": 44, "Si": 79}, "density_g_per_cm3": 2.059, "youngs_modulus_gpa": 71.068, "mean_coordination": 4.0, "mean_bond_length_angstrom": 2.316, "formation_energy_ev_per_atom": 0.131, "pressure_gpa": 3.736, "static_dielectric_constant": 13.521, "refractive_index": 3.587, "bulk_modulus_gpa": 55.1, "shear_modulus_gpa": 27.652, "electronic_dielectric_constant": 10.756, "hse06_gap_between_levels_at_gamma_ev": 0.636, "failures": [], "structure_from_the_learned_potential": {"cubic_cell_side_angstrom": 12.37, "positions_angstrom": {"C": [[5.386, 1.997, 3.94], [5.67, 11.596, 6.17], [2.839, 0.622, 5.874], [6.283, 2.535, 9.416], [6.576, 4.62, 5.783], [5.121, 0.045, 11.195], [4.938, 2.576, 8.727]], "H": [[5.471, 0.949, 11.688], [1.513, 3.279, 5.584], [5.258, 2.986, 4.362], [5.358, 1.269, 4.742], [4.326, 5.82, 8.198], [3.541, 4.311, 10.776], [6.454, 12.082, 5.595], [3.163, 12.313, 5.093], [7.353, 3.961, 5.397], [6.682, 1.871, 0.446], [2.9, 12.33, 1.616], [1.755, 0.672, 5.864], [3.157, 0.259, 6.847], [4.587, 1.802, 3.226], [7.08, 1.905, 6.704], [3.832, 10.493, 6.891], [5.231, 5.549, 11.347], [2.576, 2.66, 7.631], [4.375, 11.536, 3.668], [2.331, 12.346, 9.238], [4.975, 2.13, 7.732], [4.59, 3.602, 8.611], [1.631, 0.761, 3.294], [5.289, 3.995, 2.29], [4.631, 0.319, 10.264], [5.813, 5.374, 9.471], [7.033, 3.087, 8.849], [3.629, 4.481, 6.354], [6.23, 2.979, 10.412], [2.78, 2.487, 1.176], [2.404, 2.028, 11.27], [5.939, 4.034, 6.445], [5.325, 12.17, 1.584], [8.128, 0.434, 0.392], [5.279, 12.334, 6.87], [3.242, 1.614, 5.694], [4.174, 2.05, 9.298], [4.376, 11.948, 11.841], [7.124, 6.827, 12.038], [3.158, 3.669, 4.404], [4.881, 11.303, 5.498], [6.35, 1.952, 3.437], [5.97, 4.952, 4.94], [6.652, 1.515, 9.529]], "Si": [[9.527, 4.448, 3.246], [3.54, 5.838, 6.94], [12.185, 0.206, 0.566], [2.612, 5.073, 11.656], [0.712, 7.772, 2.045], [10.876, 7.632, 2.734], [0.976, 8.294, 12.173], [4.355, 7.568, 5.589], [9.58, 6.136, 1.55], [10.031, 2.252, 7.95], [9.788, 10.054, 6.427], [0.461, 4.853, 10.758], [1.156, 2.484, 10.577], [12.03, 0.778, 10.741], [7.783, 11.621, 3.409], [3.07, 9.33, 6.422], [10.043, 10.109, 10.958], [7.199, 9.891, 0.315], [8.962, 9.759, 4.192], [7.343, 6.062, 6.707], [7.114, 5.906, 9.017], [1.169, 11.632, 9.859], [11.923, 7.15, 10.801], [8.493, 11.607, 1.193], [3.067, 4.691, 3.345], [0.258, 1.207, 3.65], [7.544, 8.135, 9.377], [7.323, 8.152, 3.752], [2.094, 10.287, 11.536], [9.05, 0.876, 4.444], [9.49, 8.265, 7.926], [11.466, 1.977, 1.833], [4.506, 7.537, 1.332], [1.011, 9.926, 2.907], [0.677, 7.559, 5.523], [9.856, 1.369, 10.124], [0.139, 2.782, 5.312], [2.145, 8.556, 8.399], [9.003, 5.016, 10.071], [1.423, 6.546, 7.489], [9.829, 6.58, 11.639], [10.967, 10.042, 2.84], [11.11, 4.433, 0.022], [7.763, 2.792, 0.871], [8.506, 8.489, 11.44], [8.635, 11.732, 9.988], [3.615, 8.913, 10.21], [11.917, 11.203, 6.393], [11.651, 4.598, 4.084], [9.251, 2.276, 2.578], [2.334, 3.903, 1.316], [6.45, 10.231, 7.165], [1.749, 6.565, 3.695], [10.62, 10.914, 0.716], [6.474, 11.159, 10.855], [11.184, 8.847, 9.4], [12.011, 1.351, 7.119], [9.639, 6.267, 6.702], [0.075, 4.086, 1.876], [11.073, 12.021, 4.293], [7.779, 5.956, 3.023], [8.396, 1.226, 6.663], [5.933, 9.164, 2.075], [4.058, 6.745, 3.45], [9.282, 3.182, 11.502], [6.521, 4.564, 1.684], [0.282, 4.751, 8.435], [6.546, 8.155, 5.966], [1.248, 2.623, 8.275], [5.914, 6.113, 0.157], [11.046, 6.686, 4.873], [8.4, 11.45, 7.654], [5.719, 9.61, 9.306], [10.353, 4.589, 8.168], [3.066, 7.356, 11.884], [5.531, 11.318, 2.779], [0.407, 10.096, 8.366], [1.786, 11.434, 1.213], [1.17, 9.855, 5.234]]}}, "structure_relaxed_by_dft": {"cubic_cell_side_angstrom": 12.37, "positions_angstrom": {"C": [[5.393, 1.942, 3.976], [5.678, 11.587, 6.14], [2.902, 0.729, 6.044], [6.334, 2.51, 9.373], [6.583, 4.59, 5.773], [5.059, 0.103, 11.216], [4.977, 2.588, 8.704]], "H": [[5.46, 1.003, 11.687], [1.61, 3.377, 5.663], [5.273, 2.923, 4.427], [5.373, 1.19, 4.758], [4.435, 5.837, 8.124], [3.457, 4.388, 10.611], [6.471, 12.019, 5.526], [3.214, 0.08, 5.228], [7.377, 3.954, 5.369], [6.867, 1.928, 0.276], [2.854, 0.107, 1.628], [1.815, 0.723, 6.091], [3.282, 0.359, 6.993], [4.58, 1.766, 3.269], [7.009, 1.831, 6.709], [3.826, 10.53, 6.969], [5.163, 5.481, 11.367], [2.508, 2.646, 7.992], [4.36, 11.526, 3.694], [2.255, 0.077, 9.248], [4.984, 2.128, 7.71], [4.652, 3.624, 8.582], [1.642, 0.647, 3.448], [5.37, 3.836, 2.293], [4.538, 0.384, 10.298], [5.828, 5.315, 9.48], [7.095, 3.05, 8.8], [3.716, 4.499, 6.263], [6.31, 2.946, 10.378], [2.969, 2.526, 1.101], [2.073, 1.923, 11.515], [5.981, 3.992, 6.462], [5.332, 12.186, 1.616], [8.081, 0.42, 0.404], [5.347, 12.365, 6.833], [3.251, 1.745, 5.865], [4.208, 2.087, 9.295], [4.325, 12.033, 11.898], [7.107, 6.682, 11.992], [3.162, 3.602, 4.284], [4.852, 11.318, 5.498], [6.347, 1.909, 3.447], [5.938, 4.898, 4.944], [6.677, 1.475, 9.468]], "Si": [[9.6, 4.479, 3.211], [3.617, 5.844, 6.881], [12.124, 0.14, 0.565], [2.554, 5.109, 11.552], [0.659, 7.854, 2.086], [10.812, 7.691, 2.817], [0.971, 8.406, 12.24], [4.329, 7.623, 5.534], [9.569, 6.189, 1.581], [9.991, 2.298, 7.911], [9.787, 9.943, 6.433], [0.422, 5.376, 10.583], [0.844, 2.363, 10.789], [11.847, 0.557, 10.706], [7.798, 11.558, 3.41], [3.078, 9.382, 6.435], [9.957, 10.162, 10.944], [7.128, 9.903, 0.293], [8.982, 9.65, 4.198], [7.336, 6.054, 6.688], [7.109, 5.889, 9.022], [1.151, 11.629, 9.854], [11.794, 7.39, 10.924], [8.447, 11.587, 1.184], [3.087, 4.681, 3.28], [0.307, 1.208, 3.781], [7.469, 8.132, 9.393], [7.288, 8.111, 3.73], [2.104, 10.35, 11.545], [9.018, 0.864, 4.451], [9.419, 8.225, 7.944], [11.525, 1.878, 1.939], [4.498, 7.526, 1.297], [1.055, 9.997, 2.911], [0.761, 7.55, 5.448], [9.754, 1.35, 10.056], [0.233, 2.911, 5.346], [2.108, 8.54, 8.37], [9.039, 5.073, 10.097], [1.485, 6.525, 7.403], [9.742, 6.655, 11.71], [11.016, 10.145, 2.877], [11.694, 3.856, 11.902], [7.906, 2.84, 0.827], [8.442, 8.514, 11.435], [8.526, 11.74, 9.965], [3.563, 8.918, 10.205], [11.889, 11.062, 6.395], [11.772, 4.646, 3.961], [9.299, 2.285, 2.6], [2.395, 3.897, 1.228], [6.421, 10.211, 7.15], [1.724, 6.508, 3.607], [10.561, 10.867, 0.732], [6.372, 11.182, 10.839], [11.109, 8.929, 9.388], [11.993, 1.435, 7.123], [9.63, 6.261, 6.676], [0.102, 3.964, 1.718], [11.066, 12.06, 4.426], [7.773, 5.937, 3.014], [8.356, 1.208, 6.666], [5.897, 9.153, 2.068], [4.065, 6.737, 3.413], [9.439, 3.215, 11.444], [6.547, 4.51, 1.689], [0.266, 4.828, 8.368], [6.528, 8.155, 5.952], [1.112, 2.682, 8.484], [5.882, 6.039, 0.16], [11.096, 6.678, 4.898], [8.398, 11.399, 7.625], [5.652, 9.618, 9.277], [10.333, 4.633, 8.175], [3.02, 7.371, 11.881], [5.52, 11.308, 2.802], [0.393, 10.103, 8.366], [1.81, 11.5, 1.215], [1.195, 9.856, 5.215]]}}, "notes_on_the_results": {"known_limit": "A later test found that the cells of amorphous Si₆₁H₃₄C₅ at 2.059 g/cm³ (a packing of 95) have partly unmixed. On average, Si is 96% of the atoms in a cell's richer half and 38% in the other, where a random mix would give about 68% and 54%. The means over the cells may therefore depend on their size, and needn't be a uniform film's. "}, "run_times": ["melt and quenches on learned NEPs in LAMMPS, and an anneal on PET-MAD-S 1.6, 6 runs (129 to 130 atoms): 3,305 to 3,348 s each on 4 vCPUs (Intel Xeon).", "r²SCAN+rVV10 relaxation in VASP, 6 runs (129 to 130 atoms): 515 to 1,838 s each on 16 vCPUs (AMD EPYC, Intel Xeon).", "r²SCAN response to a field in VASP, 4 runs (129 to 130 atoms): 1,172 to 4,075 s each on 16 vCPUs (AMD EPYC, Intel Xeon).", "r²SCAN+rVV10 force constants in VASP, 4 runs (129 to 130 atoms): 828 to 1,260 s each on 16 vCPUs (AMD EPYC).", "r²SCAN+rVV10 elastic constants in VASP, 6 runs (129 to 130 atoms): 975 to 1,448 s each on 16 vCPUs (AMD EPYC, Intel Xeon).", "HSE06 levels in VASP, 4 runs (129 to 130 atoms): 92 to 150 s each on 16 vCPUs (AMD EPYC, Intel Xeon).", "r²SCAN optical spectrum in VASP, 4 runs (129 to 130 atoms): 490 to 722 s each on 16 vCPUs (AMD EPYC)."]}